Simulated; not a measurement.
{"formula": "V6IrSi", "space_group": "Pm-3", "property": "Bader charges", "method": {"name": "r²SCAN, with Bader's analysis of the density", "program": "our DFT code", "known_error": "In our tests on over 100 crystals, our DFT code's and VASP's mean charges of an element differed by 0.01 e in the median, and by about 0.3 e at most, in perchlorates, where our DFT code's match a calculation with all the electrons."}, "notes": ["A Bader charge is not an oxidation state: in a salt it's usually smaller, and in an alloy it also counts how the atoms share the space.", "Our own script averages the atoms' charges, and gives any maximum of the density on a bond between two like atoms of a non-metal or metalloid to those atoms.", "Electrons between the atoms, as in an electride, count as an atom's unless the density has a maximum there.", "The values leave out spin–orbit coupling."], "values": {"mean_charges_e": {"V": 0.65, "Ir": -2.45, "Si": -1.45}, "mean_basin_volumes_Å3": {"V": 10.8, "Ir": 22.2, "Si": 17.9}}, "structure": {"cell": {"a": 4.72}, "sites": [["V", "6f", 0.2509, 0, 0.5], ["Ir", "1a", 0, 0, 0], ["Si", "1b", 0.5, 0.5, 0.5]], "relaxed_in": "r²SCAN", "starting_structure": "a calculated one, made by putting other elements into a structure from the Materials Project or the Crystallography Open Database and relaxing it with the learned potential PET-OMat"}, "ground_state": {"method": "r²SCAN", "program": "our DFT code", "energy_above_hull_meV_per_atom": 19, "magnetic_order": "none"}, "run_times": {"this_property": ["Our DFT code, r²SCAN single point with Bader charges (8 atoms, 864 k-points): 20 s on 4 vCPUs (AMD EPYC)."]}}